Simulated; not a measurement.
{"formula": "LiSrBS3", "space_group": "Pnma", "property": "Bader charges", "method": {"name": "r²SCAN, with Bader's analysis of the density", "program": "our DFT code", "known_error": "In our tests on over 100 crystals, our DFT code's and VASP's mean charges of an element differed by 0.01 e in the median, and by about 0.3 e at most, in perchlorates, where our DFT code's match a calculation with all the electrons."}, "notes": ["A Bader charge is not an oxidation state: in a salt it's usually smaller, and in an alloy it also counts how the atoms share the space.", "Our own script averages the atoms' charges, and gives any maximum of the density on a bond between two like atoms of a non-metal or metalloid to those atoms.", "The remaining notes are on the crystal's structure and ground state.", "The gap in r²SCAN is typically 20 to 30% too narrow, by our tests."], "values": {"mean_charges_e": {"Li": 0.9, "Sr": 1.57, "B": 1.7, "S": -1.39}, "mean_basin_volumes_Å3": {"Li": 3.7, "Sr": 18.6, "B": 4.4, "S": 31.7}}, "structure": {"cell": {"a": 7.554, "b": 9.118, "c": 7.071}, "sites": [["Li", "4a", 0, 0, 0], ["Sr", "4c", 0.1422, 0.25, 0.4725], ["B", "4c", 0.2135, 0.25, 0.0385], ["S", "4c", 0.023, 0.25, 0.878], ["S", "8d", 0.1969, 0.5793, 0.6321]], "relaxed_in": "r²SCAN", "starting_structure": "a measured one from the Crystallography Open Database"}, "ground_state": {"method": "r²SCAN", "program": "our DFT code", "energy_above_hull_meV_per_atom": 0, "magnetic_order": "none"}, "run_times": {"this_property": ["Our DFT code, r²SCAN single point with Bader charges (24 atoms, 72 k-points): 44 s on 4 vCPUs (AMD EPYC)."]}}